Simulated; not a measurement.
{"series": "Knocking atoms off a monolayer of MoS₂, with one top S in 16 missing, along the normal", "what_changes": "the kicked atoms", "about": "These values are gathered from the members' own records, and the series may have further members that aren't given here. A pair of members is compared in the methods that have both. The methods disagree on it if two put it in opposite orders, each by more than any stated margin, and it's otherwise too close to tell if one is within that margin. Signs are counted likewise. A percentage is null where the mean size is within the margin. Agreement between methods doesn't show that they're right.", "quantities": [{"quantity": "the least kick that takes it off, in eV", "methods_and_checks": ["Molecular dynamics in r²SCAN in VASP, on few k-points, with each threshold found to within 3%. Where surfaces are compared, each has one site, chosen for its few bonds to the host, and beside a foreign atom if any is. It needn't be the easiest site. A group's atoms all get the same velocity, and the threshold for a recoil of just one of them could be quite different. A sample was searched again in other functionals. Three thresholds in r²SCAN were checked against electron-beam damage. A threshold's largest part is the energy to free an atom, which was checked by 24 elements' cohesive energies, without zero-point or spin–orbit terms. In r²SCAN those are a mean of 0.36 eV (6%) off, and the differences between elements 0.51 eV (25%), of which 94% have the right sign. The three thresholds meet the marks that were set beforehand, and those differences miss theirs, of 20%. Neither check has a surface of this sort, so it's unchecked."], "members": [{"member": "Mo from atom 24, with 6 bonds to S", "note": "It probably has to squeeze past another atom.", "r²SCAN": 22.3}, {"member": "S from atom 36, with 3 bonds to Mo", "r²SCAN": 6.43}]}, {"quantity": "the frozen removal energy, in eV", "methods_and_checks": ["In VASP, on few k-points. The energy to take the kicked atoms far away with every atom frozen, theirs and the slab's, as single points on the r²SCAN structure. The slab and the free atoms are each neutral, and each the lowest that a few starting spins led to. The other methods start from r²SCAN's electronic states, and only rVV10 has long-range dispersion. Nothing relaxes, so it's more than a desorption energy. It can't be measured."], "members": [{"member": "Mo from atom 24, with 6 bonds to S", "r²SCAN": 13.61, "r²SCAN+rVV10": 13.94, "PBEsol": 15.13, "RPBE": 13.12, "HSE06": 13.77}, {"member": "S from atom 36, with 3 bonds to Mo", "r²SCAN": 6.09, "r²SCAN+rVV10": 6.3, "PBEsol": 6.69, "RPBE": 5.44, "HSE06": 6.14}], "agreement": {"margin": 0.1, "all methods": {"on_each_member's_sign": {"agree": 2, "disagree": 0}, "on_each_pair's_order": {"agree": 1, "disagree": 0}}, "r²SCAN+rVV10 against r²SCAN": {"on_each_member's_sign": {"agree": 2, "disagree": 0}, "on_each_pair's_order": {"agree": 1, "disagree": 0}, "mean_difference": 0.27, "mean_absolute_difference_as_percent_of_the_mean_size": 2.7, "mean_absolute_difference_in_changes_between_members_as_percent_of_their_mean_size": 1.6}, "PBEsol against r²SCAN": {"on_each_member's_sign": {"agree": 2, "disagree": 0}, "on_each_pair's_order": {"agree": 1, "disagree": 0}, "mean_difference": 1.06, "mean_absolute_difference_as_percent_of_the_mean_size": 10.8, "mean_absolute_difference_in_changes_between_members_as_percent_of_their_mean_size": 12.2}, "RPBE against r²SCAN": {"on_each_member's_sign": {"agree": 2, "disagree": 0}, "on_each_pair's_order": {"agree": 1, "disagree": 0}, "mean_difference": -0.57, "mean_absolute_difference_as_percent_of_the_mean_size": 5.8, "mean_absolute_difference_in_changes_between_members_as_percent_of_their_mean_size": 2.1}, "HSE06 against r²SCAN": {"on_each_member's_sign": {"agree": 2, "disagree": 0}, "on_each_pair's_order": {"agree": 1, "disagree": 0}, "mean_difference": 0.105, "mean_absolute_difference_as_percent_of_the_mean_size": 1.1, "mean_absolute_difference_in_changes_between_members_as_percent_of_their_mean_size": 1.5}}}]}